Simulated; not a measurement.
{"formula": "C15H15F3N4O2", "space_group": "P-1", "property": "spin–orbit splittings at the band edges", "method": {"name": "r²SCAN with spin–orbit coupling", "program": "dft", "known_error": "In our tests on 11 semiconductors with no atom heavier than tellurium, r²SCAN's split-off energies were typically 5% under the measured ones (in Carrier and Wei, arXiv:cond-mat/0403409), while its gaps are usually too narrow, and its spin splittings have had only one test against measurement (Sakano et al., arXiv:1205.3005)."}, "notes": ["The bands, and so the gap, were made self-consistent with spin–orbit coupling, with no atom moved.", "The crystal has an inversion, which with time reversal keeps every level twofold, so no band's spins are split.", "Coordinates of k are in the reciprocal axes of the conventional cell.", "The remaining notes are on the crystal's structure and ground state.", "In a crystal of molecules, the gap in r²SCAN+rVV10 was typically 35 to 45% narrower than by G₀W₀ in our tests."], "structure": {"cell": {"a": 8.174, "b": 9.232, "c": 10.57, "alpha": 84.19, "beta": 86.79, "gamma": 66.23}, "sites": [["C", "2i", 0.0228, 0.1372, 0.3916], ["C", "2i", 0.0314, 0.0332, 0.2977], ["C", "2i", 0.0617, 0.0846, 0.8412], ["C", "2i", 0.0871, 0.2689, 0.5356], ["C", "2i", 0.1238, 0.8483, 0.1565], ["C", "2i", 0.1764, 0.5692, 0.8716], ["C", "2i", 0.1635, 0.1525, 0.4501], ["C", "2i", 0.1766, 0.3267, 0.6174], ["C", "2i", 0.1893, 0.1183, 0.9151], ["C", "2i", 0.1826, 0.9223, 0.2431], ["C", "2i", 0.2192, 0.463, 0.7672], ["C", "2i", 0.3583, 0.2922, 0.6189], ["C", "2i", 0.3844, 0.3783, 0.7126], ["C", "2i", 0.3874, 0.262, 0.1699], ["C", "2i", 0.4164, 0.3389, 0.2859], ["H", "2i", 0.1152, 0.5269, 0.9536], ["H", "2i", 0.0395, 0.5238, 0.2721], ["H", "2i", 0.1149, 0.2142, 0.9743], ["H", "2i", 0.269, 0.0151, 0.978], ["H", "2i", 0.1914, 0.5952, 0.423], ["H", "2i", 0.0849, 0.6906, 0.8421], ["H", "2i", 0.206, 0.7564, 0.0972], ["H", "2i", 0.2995, 0.5724, 0.903], ["H", "2i", 0.2449, 0.9049, 0.7321], ["H", "2i", 0.2606, 0.7283, 0.5853], ["H", "2i", 0.3041, 0.0849, 0.4342], ["H", "2i", 0.281, 0.1537, 0.8535], ["H", "2i", 0.3188, 0.8998, 0.2634], ["H", "2i", 0.4579, 0.2177, 0.5557], ["H", "2i", 0.5091, 0.3808, 0.7382], ["O", "2i", 0.293, 0.4665, 0.3097], ["O", "2i", 0.4368, 0.7366, 0.6617], ["N", "2i", 0.0943, 0.4314, 0.7082], ["N", "2i", 0.0917, 0.6792, 0.4726], ["N", "2i", 0.1156, 0.9734, 0.7551], ["N", "2i", 0.1307, 0.7595, 0.5584], ["F", "2i", 0.2148, 0.3182, 0.1388], ["F", "2i", 0.4462, 0.1037, 0.1913], ["F", "2i", 0.522, 0.7076, 0.933]], "relaxed_in": "r²SCAN+rVV10", "starting_structure": "a measured one from the Crystallography Open Database"}, "values": {"r²SCAN_gap_without_the_coupling_eV": 2.69, "r²SCAN_gap_with_the_coupling_eV": 2.69, "valence_top_at": "zone-boundary point k = (0, 0.5, 0.5)", "conduction_bottom_at": "Γ", "valence_spin_splitting_meV": 0, "valence_spin_splitting_coefficient_α_eV_Å": 0, "conduction_spin_splitting_meV": 0, "conduction_spin_splitting_coefficient_α_eV_Å": 0}, "ground_state": {"method": "r²SCAN+rVV10", "program": "dft", "energy_above_hull_meV_per_atom": 266, "magnetic_order": "none"}, "notes_on_the_results": {"notes": ["Without the coupling, neither edge is a threefold level that lies clear of the other bands, so no split-off energy is given.", "The remaining notes are on the crystal's structure and ground state.", "Its volume ends 5% smaller than in the measured structure from which it began. The calculation leaves out thermal and zero-point expansion."]}, "run_times": {"this_property": ["r²SCAN single point, 2 runs (78 atoms): 7 s (18 k-points) and 35 s (60 k-points) on 16 vCPUs.", "r²SCAN single point with band energies, 3 runs (78 atoms, 18 k-points): from 34 s (bands at 29 k-points) to 44 s (bands at 15 k-points) on 16 vCPUs (Intel Xeon), summing to 2.0 min.", "r²SCAN+SOC single point with band energies (78 atoms, 18 k-points, with a search for the band edges over many further k-points): 29 s on 16 vCPUs (AMD EPYC).", "Together these used 51 vCPU-minutes."]}}